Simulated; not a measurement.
{"formula": "ErHCl", "space_group": "R-3m", "property": "relaxed structure and formation energy", "method": {"name": "r²SCAN+rVV10", "program": "our DFT code", "known_error": "On layered crystals in our tests, it missed measured formation enthalpies by 0.08 eV per atom and volumes by 1.9% on average. Its competing phases and elements may have used one too. Put on one zero, their energies agreed within 0.13 meV per atom in nine of ten, but about one magnetic run in fifty ended in another state."}, "notes": ["The hull is built from a list of measured and predicted phases of these elements, in the same method. Most of those were relaxed by a learned potential and then loosely by DFT, which in a few left the potential's cell as it was.", "The states at the Fermi level are averaged over about 0.1 eV.", "The formation energy leaves out zero-point energy, which matters with so much hydrogen.", "Our list of phases has no other structure of this formula, so none was compared.", "Er is calculated as trivalent, with its 4f electrons held in the core, so their moment and levels are left out. Its PAW file is pslibrary's, regenerated with an added f projector that was set by agreement with VASP."], "values": {"formation_energy_eV_per_atom": -1.691, "energy_above_hull_meV_per_atom": 0, "band_gap_eV": 0.0, "states_at_fermi_level_per_eV_per_atom": 0.15, "unenhanced_sommerfeld_coefficient_mJ_per_K2_per_mol_of_atoms": 0.35, "density_g_per_cm3": 6.43, "volume_Å3_per_atom": 17.53, "magnetic_order_without_4f_moments": "none", "dimensions_of_bonding": 2, "is_polar": false, "nearest_neighbours_Å": {"Er–H": 2.15, "Er–Cl": 2.7}, "neighbours": {"Er": "4 H (1 at 2.15 and 3 at 2.18 Å) and 3 Cl at 2.70 Å", "H": "4 Er (1 at 2.15 and 3 at 2.18 Å)", "Cl": "3 Er at 2.70 Å"}, "shortest_distances_of_other_pairs_Å": {"Er–Er": 3.41}, "lowest_mixture_of_other_formulas": [{"formula": "ErH2", "space_group": "Fm-3m", "share_of_atoms": 0.4, "formation_energy_eV_per_atom": -0.826, "structure_is_from": "the Materials Project"}, {"formula": "Er2Cl3", "space_group": "C2/m", "share_of_atoms": 0.333, "formation_energy_eV_per_atom": -2.208, "structure_is_by_analogy": true}, {"formula": "ErHCl2", "space_group": "P6_3/mmc", "share_of_atoms": 0.267, "formation_energy_eV_per_atom": -2.115, "structure_is_from": "OQMD"}], "energy_above_that_mixture_meV_per_atom": -60}, "measured": ["Measured at an unlisted temperature: a = 3.705 Å and c = 27.188 Å (Schleid and Meyer, Journal of the Less-Common Metals 156, 161, 1989; COD 1530725). The relaxed volume is 2.4% smaller. In the measured cell, the relaxed fractional coordinates put every atom within 0.03 Å of its measured place.", "Measured: volume 17.95 Å³/atom (diffraction)."], "structure": {"cell": {"a": 3.676, "c": 26.955}, "sites": [["Er", "6c", 0, 0, 0.1172], ["H", "6c", 0, 0, 0.1971], ["Cl", "6c", 0, 0, 0.3885]], "relaxed_in": "r²SCAN+rVV10", "before_relaxation": {"source": "a measured one from the Crystallography Open Database", "space_group": "R-3m", "cell": {"a": 3.705, "c": 27.188}, "sites": [["Er", "6c", 0, 0, 0.1172], ["H", "6c", 0, 0, 0.198], ["Cl", "6c", 0, 0, 0.3893]]}}, "notes_on_the_results": {"notes": ["DFT reaches this structure both by itself and after a learned potential has taken the relaxation's first steps. No distortion of lower symmetry was looked for, except any that an order of spins or orbitals brings, so the crystal may be unstable against one.", "The strongest bonds, judged by their lengths, form layers, and the shortest contact between those is Cl–Cl at 3.65 Å.", "The formation energy is relative to hcp Er (with weak ferromagnetic 5d moments in r²SCAN+rVV10; another order or stacking of that metal may lie slightly lower), H₂ molecules and Cl₂ molecules.", "The relaxed crystal is itself among the listed phases, one from the Materials Project, and the Materials Project or the COD lists a sample in its space group.", "Formation energies here have false steps from one lanthanide to the next. The energy above the hull mostly cancels these steps. These calculations overstate the lanthanides' contraction. In our r²SCAN tests against measured cells, insulators' volumes were typically 2% too large with Pr or Nd and 1 to 2% too small with Dy to Tm, against 0.5% too large with Y, La or Lu.", "No lower state came from starting with parallel spins.", "It has no gap, as the valence and conduction bands overlap, by at least 0.63 eV.", "In r²SCAN+rVV10 the crystal came out without moments, but a metal with much Er can have a lower state with weak 5d moments, as the element has. Its formation energy, and any height above the hull, would then be slightly too high."]}, "run_times": {"relaxation_and_ground_state": ["Our DFT code, r²SCAN+rVV10 single point, 5 runs (6 atoms): from 5 s (100 k-points, spin-polarised) to 8 s (432 k-points, spin-polarised, light settings) on 4 vCPUs (AMD EPYC), summing to 31 s.", "Our DFT code, r²SCAN+rVV10 relaxation, 3 runs (6 atoms): from 4 s (432 k-points, 2 steps) to 9 s (432 k-points, 8 steps) on 16 vCPUs (AMD EPYC), summing to 21 s.", "Our DFT code, r²SCAN+rVV10 relaxation, 2 runs (6 atoms, 169 k-points): 8 s (5 steps) and 8 s (3 steps) on 4 vCPUs (AMD EPYC).", "Our DFT code, r²SCAN+rVV10 single point with band energies, 2 runs (6 atoms, 512 k-points): 6 s (bands at 267 k-points) and 9 s (bands at 713 k-points) on 16 vCPUs (AMD EPYC).", "Our DFT code, r²SCAN+rVV10 single point with band energies (6 atoms, 512 k-points, bands at 19 k-points): 8 s on 4 vCPUs (AMD EPYC).", "Together these used 13 vCPU-minutes."]}}